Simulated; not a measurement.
{"formula": "DyNiBi", "space_group": "F-43m", "property": "band gap", "method": {"name": "HSE06, without phonons or spin–orbit coupling", "program": "our DFT code", "known_error": "We have no test on a narrow gap among heavy atoms with 4f electrons in the core, and in our tests on 56 compounds of Tl, Pb or Bi, HSE06 without spin–orbit coupling missed the measured gap by 0.5 eV on average, and was usually too wide."}, "notes": ["Spin–orbit coupling, which is left out, may narrow or close this gap.", "In our tests on 266 insulators with bismuth, it took 0.45 eV off the gap in the median, and up to 1.7.", "Real 4f levels can lie within the gap, and absorb light below it.", "The remaining notes are on the crystal's structure and ground state.", "Dy is calculated as trivalent, with its 4f electrons held in the core, so their moment and levels are left out. Its PAW file is pslibrary's, regenerated with an added f projector that was set by agreement with VASP.", "The ground state's band edges weren't searched for again with spin–orbit coupling, so its gap with that may be too wide. The ground state's two gaps alone don't show whether spin–orbit coupling has inverted the bands.", "The ground state's values with spin–orbit coupling are our DFT code's without it, plus the changes that VASP finds in r²SCAN, since our DFT code can't add it with our PAW files that hold 4f electrons in the core."], "values": {"band_gap_eV": 0.31, "gap_type": "indirect", "valence_top_at": "Γ", "conduction_bottom_at": "X", "least_direct_gap_eV": 1.17, "least_direct_gap_at": "Γ", "band_gap_with_spin_orbit_eV": null}, "structure": {"cell": {"a": 6.428}, "sites": [["Dy", "4a", 0, 0, 0], ["Ni", "4c", 0.25, 0.25, 0.25], ["Bi", "4b", 0.5, 0.5, 0.5]], "relaxed_in": "r²SCAN", "starting_structure": "a calculated one from the Materials Project"}, "ground_state": {"method": "r²SCAN", "program": "our DFT code", "energy_above_hull_meV_per_atom": 0, "band_gap_eV": 0.32, "band_gap_with_spin_orbit_eV": 0.26, "magnetic_order_without_4f_moments": "none"}, "notes_on_the_results": {"notes": ["The gap with spin–orbit coupling isn't calculated, since our PAW files with 4f electrons in the core are only scalar-relativistic. The change that VASP finds in the ground state's gap can't stand in for it, since that gap is closed or may be inverted."]}, "run_times": {"this_property": ["Our DFT code, HSE06 single point (3 atoms, 6×6×6 k-mesh): 10 s on 16 vCPUs (AMD EPYC)."]}}